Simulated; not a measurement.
{"formula": "Ti2CoIr2CuGa2", "space_group": "P-4m2", "property": "Bader charges", "method": {"name": "r²SCAN, with Bader's analysis of the density", "program": "our DFT code", "known_error": "In our tests on over 100 crystals, our DFT code's and VASP's mean charges of an element differed by 0.01 e in the median, and by about 0.3 e at most, in perchlorates, where our DFT code's match a calculation with all the electrons."}, "notes": ["A Bader charge is not an oxidation state: in a salt it's usually smaller, and in an alloy it also counts how the atoms share the space.", "Our own script averages the atoms' charges, and gives any maximum of the density on a bond between two like atoms of a non-metal or metalloid to those atoms.", "Electrons between the atoms, as in an electride, count as an atom's unless the density has a maximum there.", "The values leave out spin–orbit coupling.", "The remaining notes are on the crystal's structure and ground state.", "r²SCAN puts the magnetic metals Cr, Fe and Co too low in energy beside many of their compounds, so one that has been made can seem unstable, most of all where that element is among its competing phases.", "r²SCAN can give a metal moments that are too large, or that the real one lacks, and can choose the wrong order."], "structure": {"cell": {"a": 4.266, "c": 6.047}, "sites": [["Ti", "2g", 0, 0.5, 0.2458], ["Co", "1a", 0, 0, 0], ["Ir", "1b", 0.5, 0.5, 0], ["Ir", "1d", 0, 0, 0.5], ["Cu", "1c", 0.5, 0.5, 0.5], ["Ga", "2g", 0, 0.5, 0.7512]], "relaxed_in": "r²SCAN", "starting_structure": "a calculated one from the Open Quantum Materials Database"}, "values": {"mean_charges_e": {"Ti": 1.49, "Co": -0.15, "Ir": -1.7, "Cu": -0.17, "Ga": 0.37}, "mean_basin_volumes_Å3": {"Ti": 9.1, "Co": 12.6, "Ir": 21.3, "Cu": 12.5, "Ga": 12.1}}, "ground_state": {"method": "r²SCAN", "program": "our DFT code", "energy_above_hull_meV_per_atom": 26, "magnetic_order": "antiferromagnetic"}, "run_times": {"this_property": ["Our DFT code, r²SCAN single point with Bader charges (16 atoms, 384 k-points, spin-polarised): 75 s on 16 vCPUs (AMD EPYC)."]}}